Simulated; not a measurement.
{"series": "Capture at the levels of C_N–Hf_Si in β-Si₃N₄", "what_changes": "the charge", "about": "These values are gathered from the members' own records, and the series may have further members that aren't given here. A pair of members is compared in the methods that have both. The methods disagree on it if two put it in opposite orders, each by more than any stated margin, and it's otherwise too close to tell if one is within that margin. Signs are counted likewise. A percentage is null where the mean size is within the margin. Agreement between methods doesn't show that they're right.", "quantities": [{"quantity": "the level above the valence band, in eV", "methods_and_checks": ["DFT, in supercells of 120 to 224 sites, with the screened hybrid HSE06, r²SCAN with 1/ε∞ of exact exchange (DD-r²SCAN), the middle-range hybrid HISS and plain r²SCAN. Each has its own band edges and its own curves, along the line between the two charges' minima. A small v is a vacancy. HSE06's levels passed their lab check, missing 55 measured ones, mostly in Si, Ge and GaN, by 0.13 eV on average (10% of the gap), while HISS's and r²SCAN's failed it. HSE06's differences within a host missed by 0.14 eV, nearly their own mean size, its only three in oxides were about 0.4 eV too shallow, and no gate oxide or silicon nitride was checked."], "members": [{"member": "(0/-1)", "note": "It lies on site 2 of N's 2 kinds (3 Si at a mean 1.74 Å in the crystal). Its own record has further notes.", "HSE06": 1.79, "DD-r²SCAN": 2.41, "HISS": 2.36, "r²SCAN": 1.21}, {"member": "(-1/-2)", "note": "It lies on site 2 of N's 2 kinds (3 Si at a mean 1.74 Å in the crystal). Its own record has further notes.", "HSE06": 5.35, "DD-r²SCAN": 5.93, "HISS": 5.98, "r²SCAN": 4.69}], "agreement": {"margin": 0.03, "all methods": {"on_each_member's_sign": {"agree": 2, "disagree": 0}, "on_each_pair's_order": {"agree": 1, "disagree": 0}}, "DD-r²SCAN against HSE06": {"on_each_member's_sign": {"agree": 2, "disagree": 0}, "on_each_pair's_order": {"agree": 1, "disagree": 0}, "mean_difference": 0.6, "mean_absolute_difference_as_percent_of_the_mean_size": 16.8, "mean_absolute_difference_in_changes_between_members_as_percent_of_their_mean_size": 1.1}, "HISS against HSE06": {"on_each_member's_sign": {"agree": 2, "disagree": 0}, "on_each_pair's_order": {"agree": 1, "disagree": 0}, "mean_difference": 0.6, "mean_absolute_difference_as_percent_of_the_mean_size": 16.8, "mean_absolute_difference_in_changes_between_members_as_percent_of_their_mean_size": 1.7}, "r²SCAN against HSE06": {"on_each_member's_sign": {"agree": 2, "disagree": 0}, "on_each_pair's_order": {"agree": 1, "disagree": 0}, "mean_difference": -0.62, "mean_absolute_difference_as_percent_of_the_mean_size": 17.4, "mean_absolute_difference_in_changes_between_members_as_percent_of_their_mean_size": 2.2}}}, {"quantity": "the mean of the two charges' relaxation energies, in eV", "methods_and_checks": ["DFT, in supercells of 120 to 224 sites, with the screened hybrid HSE06, r²SCAN with 1/ε∞ of exact exchange (DD-r²SCAN), the middle-range hybrid HISS and plain r²SCAN. Each has its own band edges and its own curves, along the line between the two charges' minima. A small v is a vacancy. These missed their lab check: 20 in HSE06, mostly in GaN, were too large by 0.17 eV on average (53% of their mean), as an offset and not a factor, though changes within a host were good to 28%."], "members": [{"member": "(0/-1)", "note": "It lies on site 2 of N's 2 kinds (3 Si at a mean 1.74 Å in the crystal). Its own record has further notes.", "HSE06": 0.78, "DD-r²SCAN": 0.82, "HISS": 0.85, "r²SCAN": 0.72}, {"member": "(-1/-2)", "note": "It lies on site 2 of N's 2 kinds (3 Si at a mean 1.74 Å in the crystal). Its own record has further notes.", "HSE06": 1.02, "DD-r²SCAN": 1.14, "HISS": 1.11, "r²SCAN": 1.04}], "agreement": {"margin": 0.03, "all methods": {"on_each_member's_sign": {"agree": 2, "disagree": 0}, "on_each_pair's_order": {"agree": 1, "disagree": 0}}, "DD-r²SCAN against HSE06": {"on_each_member's_sign": {"agree": 2, "disagree": 0}, "on_each_pair's_order": {"agree": 1, "disagree": 0}, "mean_difference": 0.08, "mean_absolute_difference_as_percent_of_the_mean_size": 8.9, "mean_absolute_difference_in_changes_between_members_as_percent_of_their_mean_size": 33.3}, "HISS against HSE06": {"on_each_member's_sign": {"agree": 2, "disagree": 0}, "on_each_pair's_order": {"agree": 1, "disagree": 0}, "mean_difference": 0.08, "mean_absolute_difference_as_percent_of_the_mean_size": 8.9, "mean_absolute_difference_in_changes_between_members_as_percent_of_their_mean_size": 8.3}, "r²SCAN against HSE06": {"on_each_member's_sign": {"agree": 2, "disagree": 0}, "on_each_pair's_order": {"agree": 1, "disagree": 0}, "mean_difference": -0.02, "mean_absolute_difference_as_percent_of_the_mean_size": 4.4, "mean_absolute_difference_in_changes_between_members_as_percent_of_their_mean_size": 33.3}}}]}